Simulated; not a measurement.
{"formula": "NiCu", "space_group": "P4/mmm", "property": "relaxed structure and formation energy", "method": {"name": "r²SCAN", "program": "dft", "known_error": "On magnetic metals in our tests, it missed measured formation enthalpies by 0.08 eV per atom and volumes by 2% on average. Its competing phases and elements may have used one too. Put on one zero, their energies agreed within 0.13 meV per atom in nine of ten, but about one magnetic run in fifty ended in another state."}, "notes": ["A learned potential took the relaxation's first steps, and DFT finished it. No distortion of lower symmetry was looked for, except any that an order of spins or orbitals brings, so the crystal may be unstable against one.", "The hull is built from a list of measured and predicted phases of these elements, in the same method. Most of those were relaxed by a learned potential and then loosely by DFT, which in a few left the potential's cell as it was.", "In our tests the cohesive energies of 22 transition metals missed by 0.4 eV per atom on average, and a compound carries its elements' errors in proportion.", "The states at the Fermi level are averaged over about 0.1 eV.", "The formation energy is relative to ferromagnetic fcc Ni and fcc Cu."], "caution": "Some of these results are doubtful; see the notes after them.", "values": {"formation_energy_eV_per_atom": 0.08, "energy_above_hull_meV_per_atom": 80, "cohesive_energy_eV_per_atom": 4.19, "band_gap_eV": 0.0, "states_at_fermi_level_per_eV_per_atom": 0.92, "unenhanced_sommerfeld_coefficient_mJ_per_K2_per_mol_of_atoms": 2.17, "density_g_per_cm3": 9.32, "volume_Å3_per_atom": 10.89, "magnetic_order": "ferromagnetic", "kind_of_order_is_decided_in_this_method": true, "net_moment_μB_per_formula_unit": 0.36, "dimensions_of_bonding": 3, "is_polar": false, "nearest_neighbours_Å": {"Cu–Cu": 2.48, "Ni–Ni": 2.48}, "neighbours": {"Ni": "4 Ni at 2.48 Å and 8 Cu at 2.49 Å [cuboctahedron]", "Cu": "4 Cu at 2.48 Å and 8 Ni at 2.49 Å [cuboctahedron]"}, "lowest_mixture_of_other_formulas": [{"formula": "Cu", "share_of_atoms": 0.5}, {"formula": "Ni", "share_of_atoms": 0.5}], "energy_above_that_mixture_meV_per_atom": 80}, "structure": {"cell": {"a": 2.484, "c": 3.531}, "sites": [["Ni", "1a", 0, 0, 0], ["Cu", "1d", 0.5, 0.5, 0.5]], "relaxed_in": "r²SCAN", "before_relaxation": {"source": "an ordered model of a disordered alloy, made by putting other elements into a structure from the Materials Project or the Crystallography Open Database and relaxing it with the learned potential PET-OMat", "space_group": "P4/mmm", "cell": {"a": 2.51, "c": 3.552}, "sites": [["Ni", "1a", 0, 0, 0], ["Cu", "1d", 0.5, 0.5, 0.5]]}}, "notes_on_the_results": {"notes": ["Another structure of this formula, one from the Materials Project in space group R-3m, lies 41 meV per atom below the crystal. That structure has a formation energy of 0.039 eV per atom and 10.9 Å³ per atom, and is listed with 2 atoms in its primitive cell. On its own mesh of k-points, that structure's gap is zero in r²SCAN.", "DFT often gives a metal weak moments that the real one lacks, so this one's may not be real."]}, "run_times": {"relaxation_and_ground_state": ["The learned potential PET-OMat, first guess at the structure, which DFT may not use (2 atoms): 8 s on 4 vCPUs (AMD EPYC).", "r²SCAN single point, 9 runs: from 4 s (2 atoms, 3,380 k-points, light settings) to 13 s (4 atoms, 1,690 k-points, spin-polarised, light settings) on 4 vCPUs, summing to 71 s.", "r²SCAN single point (8 atoms, 896 k-points, spin-polarised, light settings): 10 s on 16 vCPUs (AMD EPYC).", "r²SCAN relaxation, 4 runs (spin-polarised, 6 steps): from 17 s (2 atoms, 3,920 k-points) to 2.6 min (2 atoms, 9,386 k-points) on 4 vCPUs, summing to 4.7 min.", "r²SCAN single point, 4 runs (4 atoms, spin-polarised, light settings): from 10 s (1,694 k-points) to 28 s (1,764 k-points) on 4 vCPUs (AMD EPYC), summing to 76 s.", "r²SCAN single point with band energies (2 atoms, 9,408 k-points, bands at 748 k-points, spin-polarised): 15 s on 4 vCPUs (Intel Xeon 6975P-C).", "Together these used 33 vCPU-minutes."]}}